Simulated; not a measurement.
{"formula": "Eu2Pt3Si5", "space_group": "Ibam", "property": "orbital make-up of the electronic states", "method": {"name": "r²SCAN, with Löwdin's projections of the states", "program": "our DFT code", "known_error": "In our tests on 61 crystals, our DFT code and VASP agreed within 0.05 eV on a centre and 1 point on a share nine times in ten, but another choice of orbitals often changes a share by 10 to 60% of itself, and typically moves a centre by 0.1 eV, or by 0.3 for an early metal's d and 0.7 for a metal's p."}, "notes": ["Our DFT code projects the states on free atoms' orbitals, made orthogonal by Löwdin's method, and our own script averages over energy, so counts and shares are approximate.", "A shell's centre is the mean energy of the middle 80% of its filled states, over all its element's atoms, and its marks are the means around their 10% and 90% points. Its count includes its share of the bonds, so a formally empty shell has one too.", "Energies are from the Fermi level, and states are counted down to −12 eV, or −17 for Eu 5d and Si 3p. A shell may have gaps between its marks, so its centre is a mean and needn't be a level. Weight in a distant band can pull a mark far out, and the centre too.", "Densities of states are of both spins, and are converged to about 5%, except beside narrow peaks and in dips. Those at the Fermi level are averaged over about 0.1 eV, so beside a steep edge they take in its tail.", "The rest of the states lies in shells that aren't named, such as most elements' outer s, or in no orbital, as between the atoms. Most metals' empty p shells aren't projected on, so their neighbours' counts and shares take in part of that weight.", "The d shell of Eu is wide enough to take in part of the neighbours' states, so its weight in the filled states and at the Fermi level can be too high.", "These states are calculated without spin–orbit coupling, which would split Eu 4f and Pt 5d.", "The remaining notes are on the crystal's structure and ground state.", "r²SCAN puts Eu's filled 4f levels too high, which narrows the gap of a compound of divalent Eu or closes it, and its volume can be 5% too small. It also binds trivalent Eu too weakly, by about 0.6 eV for each Eu atom beyond its usual error, in our test against measurement.", "r²SCAN can choose the wrong magnetic order in a metal."], "structure": {"cell": {"a": 10.029, "b": 11.63, "c": 6.029}, "sites": [["Eu", "8j", 0.2326, 0.3706, 0], ["Pt", "4a", 0, 0, 0.25], ["Pt", "8j", 0.1122, 0.6359, 0], ["Si", "4b", 0.5, 0, 0.25], ["Si", "8g", 0, 0.2298, 0.25], ["Si", "8j", 0.149, 0.1114, 0]], "relaxed_in": "r²SCAN", "starting_structure": "a measured one from the Crystallography Open Database"}, "values": {"filled_shells": {"Eu 5d": {"electrons_per_atom": 2.1, "centre_eV": -3.64, "lower_mark_eV": -9.5, "upper_mark_eV": -0.6}, "Eu 4f": {"electrons_per_atom": 6.7, "centre_eV": -0.39, "lower_mark_eV": -0.6, "upper_mark_eV": -0.2}, "Pt 5d": {"electrons_per_atom": 8.9, "centre_eV": -4.51, "lower_mark_eV": -6.5, "upper_mark_eV": -2.3}, "Si 3p": {"electrons_per_atom": 2.7, "centre_eV": -4.09, "lower_mark_eV": -8.1, "upper_mark_eV": -0.9}}, "states_at_the_fermi_level_per_eV_per_atom": 0.42, "mean_states_per_eV_per_atom_in_ranges_from_the_fermi_level": {"−1.5 to 0 eV": 1.28, "−0.3 to 0 eV": 1.56, "0 to 0.3 eV": 0.35, "0 to 1.5 eV": 0.27}, "shares_at_the_fermi_level_percent": {"Eu 4f": 46, "Si 3p": 22, "Eu 5d": 14, "Pt 5d": 10, "the rest": 9}, "states_at_the_fermi_level_per_eV_per_atom_of_its_element": {"Eu 5d": 0.29, "Eu 4f": 0.97, "Pt 5d": 0.14, "Si 3p": 0.18}}, "ground_state": {"method": "r²SCAN", "program": "our DFT code", "energy_above_hull_meV_per_atom": 0, "magnetic_order": "antiferromagnetic"}, "notes_on_the_results": {"notes": ["Within 1.5 eV of the Fermi level the density of states, per eV and atom and averaged over about 0.1 eV, is highest (3.71) at −0.40 eV. It stays above half of that from −0.58 to −0.18 eV. Within 1.5 eV of the Fermi level it is lowest (0.21) at +1.35 eV.", "The remaining notes are on the crystal's structure and ground state.", "Spin–orbit coupling takes the ground state's density of states at the Fermi level from 0.42 to 0.56 per eV per atom."]}, "run_times": {"this_property": ["Our DFT code, r²SCAN single point with density of states (20 atoms, 7×7×7 k-mesh, 12×12×12 k-mesh for the density of states, spin-polarised): 11 min on 16 vCPUs (Intel Xeon)."]}}